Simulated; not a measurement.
{"formula": "InGaP2", "space_group": "I-42d", "property": "Raman spectrum", "method": {"name": "harmonic modes at Γ, from force constants, Born charges and Raman tensors by perturbation theory in r²SCAN, with Placzek's formula for a powder's areas at 532 nm and 300 K, off resonance", "program": "The DFT code, with our own scripts for the modes, their symmetries and their areas", "known_error": "In our tests on 40 insulators, half of 110 measured Raman lines were met within 1.4%, and nine in ten within 7%; the line of largest area was the one that is measured strongest in 8 of 10 crystals (whose spectra we took from memory), and no efficiency was set against a measured one."}, "notes": ["Strongest means of largest area. Widths aren't calculated, and a narrow line may stand taller.", "Only a few kinds of bond are examined in naming a mode's motion, so it may also stretch others.", "The remaining notes are on the crystal's structure and ground state.", "The gap in r²SCAN is typically 20 to 30% too narrow, by our tests."], "caution": "Some of these results are doubtful; see the notes after them.", "values": {"lines_allowed_by_symmetry": 13, "strongest_line_cm-1": 313, "strongest_line_percent_of_area": 28, "strongest_line_efficiency_1e-9_per_cm_per_sr": 480, "total_efficiency_1e-9_per_cm_per_sr": 1700, "lines": [{"frequency_cm-1": 82, "symmetry": "E", "area_percent_of_strongest": "<1", "kinetic_energy_and_motion": "In 71%"}, {"frequency_cm-1": 98, "symmetry": "B1", "area_percent_of_strongest": 3, "kinetic_energy_and_motion": "In 69%, Ga 22%"}, {"frequency_cm-1": 101, "symmetry": "B2", "area_percent_of_strongest": 54, "kinetic_energy_and_motion": "Ga 47%, In 41%"}, {"frequency_cm-1": 125, "symmetry": "E", "area_percent_of_strongest": "<1", "kinetic_energy_and_motion": "Ga 59%, In 26%"}, {"frequency_cm-1": 188, "symmetry": "E", "area_percent_of_strongest": "<1", "kinetic_energy_and_motion": "Ga 61%, In 36%"}, {"frequency_cm-1": 219, "symmetry": "B1", "area_percent_of_strongest": "<1", "kinetic_energy_and_motion": "Ga 70%, In 28%"}, {"frequency_cm-1": 313, "symmetry": "A1", "area_percent_of_strongest": 100, "kinetic_energy_and_motion": "P 100%"}, {"frequency_cm-1": 317, "symmetry": "E", "area_percent_of_strongest": 75, "kinetic_energy_and_motion": "P 83%"}, {"frequency_cm-1": 318, "symmetry": "B2", "area_percent_of_strongest": 48, "kinetic_energy_and_motion": "P 78%"}, {"frequency_cm-1": 331, "symmetry": "E", "area_percent_of_strongest": 48, "kinetic_energy_and_motion": "P 77%, Ga 17%; stretches Ga–P"}, {"frequency_cm-1": 351, "symmetry": "E", "area_percent_of_strongest": 14, "kinetic_energy_and_motion": "P 83%, Ga 17%; stretches Ga–P"}, {"frequency_cm-1": 366, "symmetry": "B1", "area_percent_of_strongest": "<1", "kinetic_energy_and_motion": "P 89%; stretches Ga–P"}, {"frequency_cm-1": 372, "symmetry": "B2", "area_percent_of_strongest": 11, "kinetic_energy_and_motion": "P 84%; stretches Ga–P"}], "optical_modes_by_where_symmetry_allows_them": {"Raman": "A1 + 3B1", "Raman and infrared": "3B2 + 6E", "neither Raman nor infrared": "2A2"}, "mean_electronic_permittivity": 9.6}, "structure": {"cell": {"a": 5.69, "c": 11.279}, "sites": [["In", "4a", 0, 0, 0], ["Ga", "4b", 0, 0, 0.5], ["P", "8d", 0.2771, 0.25, 0.125]], "relaxed_in": "r²SCAN", "starting_structure": "a calculated one from the Alexandria database"}, "ground_state": {"method": "r²SCAN", "program": "dft", "energy_above_hull_meV_per_atom": 12, "magnetic_order": "none"}, "notes_on_the_results": {"notes": ["The line at 317 cm⁻¹ is 75% as strong as the strongest, so the calculation's error could make them change places.", "In the vibration at 313 cm⁻¹, with the largest move of an atom taken as 0.1 Å, the first-order changes of length include +0.05 Å for Ga–P (2.37 Å long) and −0.06 Å for In–P (2.55 Å long).", "With a least direct gap of only 1.60 eV in r²SCAN, the Raman strengths are rough, and in our test a gap of 1.2 eV gave ZnO the wrong strongest line. They grow fast as a gap narrows, so any error in the gap shows in them, and a laser of 2.33 eV that is near the real gap, or above it, gives other strengths, by resonance.", "Polar modes are given at their transverse frequencies, with only the Raman area that is scattered within about 15 cm⁻¹ of those. Their longitudinal and oblique waves scatter at other frequencies, up to 385 cm⁻¹, and are left out of the lines, the total and the shares.", "A separate calculation of its harmonic spectrum, by frozen waves, found no imaginary mode at its own wavevectors.", "The remaining notes are on the crystal's structure and ground state.", "Learned potentials relaxed some other structures of this formula and put them higher, and DFT didn't calculate them, so one may still be lower."]}, "run_times": {"this_property": ["r²SCAN DFPT Γ-point phonons, permittivity and Born charges with their ground state (8 atoms, 75 k-points, 8×8×8 k-mesh for the density and further k-points of its own for the field's response): 34 s on 16 vCPUs (AMD EPYC).", "r²SCAN DFPT Raman tensors and χ⁽²⁾ with their ground state (8 atoms, 4×4×4 k-mesh, 11×11×11 k-mesh for the density and further k-points of its own for the field's response): 4.1 min on 16 vCPUs (AMD EPYC).", "Together these used 74 vCPU-minutes."]}}